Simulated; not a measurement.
{"property": "capture of carriers at a defect's level", "host": "zinc-blende GaAs", "formula": "GaAs", "space_group": "F-43m", "defect": "B on a site of Ga next to Ga on a site of As", "symbol": "B_Ga–Ga_As", "level": "(-1/-2)", "series": ["Capture at the levels of B_Ga–Ga_As in zinc-blende GaAs", "Capture at the (-1/-2) level of B_Ga in zinc-blende GaAs, alone and with a neighbouring defect", "Capture at the (-1/-2) level of Ga_As in zinc-blende GaAs, alone and with a neighbouring defect"], "method": "Every value is calculated by DFT, and not measured, in our plane-wave PAW DFT code. Each is under its method's name: the screened hybrid HSE06; DD-r²SCAN, which is r²SCAN with a share of 1/ε∞ = 0.086 of unscreened exact exchange; the middle-range hybrid HISS; or plain r²SCAN, whose gap is too narrow. The cell has 216 sites, on r²SCAN's lattice, with one mean-value k-point and smooth cutoffs centred on 300 eV (HSE06 and HISS) and 360 eV (DD-r²SCAN and r²SCAN). The defect's runs and the band edges take large frozen cores for As. Each charge's start came from a search of many sites, shapes and spins in r²SCAN and HSE06, on an earlier build. HSE06 relaxed those starts. To find two states that a downhill path joins, one charge's structure is then given the other charge and relaxed. Each method relaxed both states at those spins, and followed each along the line through the minima, with closed shells kept unpolarised. Lower electronic states were searched for at both minima's structures, and not at the other points. The points take a looser SCF tolerance than the default, which moved a test's energy by under 0.2 meV. Where the carrier leaves its orbital on the defect, the difference of the two curves is extended as a straight line. Levels have Kumagai and Oba's correction (Phys. Rev. B 89, 195205), and count from that method's own band edges. The ions beyond the cell are added, as a second vibration that a point charge displaces, to the relaxation energies, Huang–Rhys factors, light, barriers and cross-sections. Cross-sections follow Alkauskas, Yan and Van de Walle (Phys. Rev. B 90, 075202), on each method's anharmonic curves. All take HSE06's electron–phonon coupling with the bands within 26 meV of the edge, uncorrected for the cell's charge, and a point charge's Sommerfeld factor at HSE06's harmonic mean mass. That analysis is by our own code. There is no spin–orbit coupling, dispersion term, vibrational entropy or narrowing of the gap by vibrations.", "lab_check": {"result": "This kind missed most of the marks that were set before it was compared with measurements. Only its levels passed. The figures are HSE06's, mostly for Si, Ge and GaN, and no gate oxide or silicon nitride was checked.", "levels": "Passed in HSE06 and DD-r²SCAN, and missed in the other two. 55 of 57 were found, and missed by 0.13 eV on average (10% of the gap), and by up to 0.67. DD-r²SCAN's missed by 0.13, HISS's by 0.18 and r²SCAN's by 0.28. Differences within a host missed by 0.14 eV, which is 90% of their mean size, though those over 0.2 eV had the right sign in 93% of pairs. The only three in oxides (Ga₂O₃ and ZnO) were all about 0.4 eV too shallow (34 to 71% of their depth). HSE06's gaps of GaN and AlN are 8% too narrow, and the other hybrids' 5 to 16% too wide. Oxides' gaps may be further off.", "relaxation_energies": "Missed. 20 were too large by 0.17 eV on average (53% of the measured mean), as an offset and not a factor, and the other hybrids' were larger still. In GaN about 0.07 eV of that comes from how the measured ones are defined. Changes within a host were good to 28%, and those over 0.1 eV had the right sign in 96% of pairs. Ten phonon energies were 37% too low, largely as they leave out the ions beyond the cell.", "light": "Missed. All 16 energies were too low, by 0.45 eV on average (17%; DD-r²SCAN's missed by 12% and HISS's by 11%) and by up to 1.3 in ZnO, though changes over 0.2 eV within a host all had the right sign. Ten widths in GaN were within 11% on average, but their order was unreliable.", "cross_sections": "Missed badly. 30 of 44 got a value. The 16 that release under three times their relaxation energy were off by a median factor of 10, and by up to 10⁵. The other 14 were off by a median factor of about 6,000, and by up to 10¹⁰ or more, nearly all too low, as were all 7 at attractive centres.", "barriers": "Missed. The cross-sections' own had a value for only 11, which missed by 0.02 eV on average, or as much as their size. Of the 16 classical barriers on the curves, 8 were under 0.1 eV, and the rest were 0.12 to 2.3 eV. So a high barrier or a small cross-section here doesn't show that the real capture is slow."}, "known_error": "A random sample, of 69 levels of 25 defects, was repeated in HSE06 in a cell about twice as large, at one k-point. In gaps over 2 eV the levels moved by 0.3% of the gap on average, the relaxation energies by 1.5% of their mean and the barriers by 5% of theirs. In narrower gaps those were 1.3%, 7% and 27%, the last mostly in a few cases. Cross-sections typically moved under twofold, but at worst by over 10⁵ (in Ge). By the later, fuller set of those repeats, about one in nine distances between the minima, and one in seven Huang–Rhys factors, moved by 10% or more. Searching 26 crossings in all coordinates changed their barriers by about 20% of their mean, and lowered 5 by over 0.1 eV. In a small cell, VASP's HSE06 repeated 172 sums of the two relaxation energies to 0.3% of their mean in the wider gaps, and to 0.5% in the narrower. In one more it ended in another electronic state, and was 55% higher. A barrier that rests on an extended curve is rough. Searching 61 defects again, with three times the random moves, found a lower state at 7 of their 183 stable charges (4%).", "definitions": "Q is the mass-weighted distance along the straight line from the higher charge's minimum (x = 0) to the lower's (x = 1). A charge's relaxation energy is its energy at the other's structure above its own minimum. Its phonon energy is from the cell's curvature along Q about that minimum, and its Huang–Rhys factor counts the phonons in its relaxation. A barrier on the curves is the least classical energy at which the two states meet, with the carrier at its band's edge. Tunnelling or a crossing off the line can make a real activation energy far lower, and a repulsive centre's field adds to it. Marcus's is (released − λ)²/4λ, for the mean relaxation energy λ, where the two are within twofold. A capture is inverted if it releases more than the final charge's relaxation energy. Light's energies are vertical ones, between the level and that band's edge. They're given where they lie in the gap and both charges keep the carrier on the defect, and don't show that it glows. A width is at half height, for a Gaussian. It takes one vibration along the line for all those in the cell, and so is narrower than they would give wherever soft and stiff ones both take part. A cross-section is for direct capture by many phonons alone, into one final structure, and is the coefficient over √(3kT/m), with the density-of-states mass. It leaves out capture through excited or hydrogen-like states, other vibrations, Auger capture and light, so a real one can be far larger. The carrier is taken to be in its band, though many oxides trap holes by themselves. A host's atom between the sites, with an empty site beside it, has sometimes just swung aside by about 1 Å, with its bonds whole. A small v is a vacancy.", "notes_with_values_in_HSE06_unless_they_name_another_method": ["Some of these results are doubtful; see the notes after them."], "band_gap_eV": {"HSE06": 1.35, "DD-r²SCAN": 1.35, "HISS": 1.72, "r²SCAN": 0.96}, "level_above_valence_band_eV": {"HSE06": 0.8, "DD-r²SCAN": 0.8, "HISS": 0.95, "r²SCAN": 0.61}, "distance_between_the_minima_u½Å": {"HSE06": 2.82, "DD-r²SCAN": 2.63, "HISS": 2.58, "r²SCAN": 2.49}, "longest_move_of_an_atom_Å": {"HSE06": 0.14, "DD-r²SCAN": 0.13, "HISS": 0.15, "r²SCAN": 0.12}, "part_of_each_relaxation_energy_from_ions_beyond_the_cell_eV": 0.01, "states": [{"charge": -1, "net_spin_μB": 1, "structure_in_HSE06": "One B lies on a 4-fold site of Ga, with 1 Ga at 2.11 Å and 3 As at 2.15 Å. One Ga lies 0.45 Å from a 4-fold site of As, with 1 B at 2.11 Å and 3 Ga at 2.43 to 2.54 Å. Those two atoms are 2.11 Å apart.", "relaxation_energy_eV": {"HSE06": 0.21, "DD-r²SCAN": 0.2, "HISS": 0.25, "r²SCAN": 0.16}, "phonon_energy_meV": {"HSE06": 14, "DD-r²SCAN": 15, "HISS": 17, "r²SCAN": 14}, "Huang_Rhys_factor": {"HSE06": 14.0, "DD-r²SCAN": 13.0, "HISS": 14.0, "r²SCAN": 11.0}}, {"charge": -2, "net_spin_μB": 0, "structure_in_HSE06": "One B lies on a 4-fold site of Ga, with 1 Ga at 2.12 Å and 3 As at 2.14 to 2.15 Å. One Ga lies 0.42 Å from a 4-fold site of As, with 1 B at 2.12 Å and 3 Ga at 2.42 to 2.43 Å. Those two atoms are 2.12 Å apart.", "relaxation_energy_eV": {"HSE06": 0.24, "DD-r²SCAN": 0.22, "HISS": 0.3, "r²SCAN": 0.19}, "phonon_energy_meV": {"HSE06": 15, "DD-r²SCAN": 16, "HISS": 20, "r²SCAN": 16}, "Huang_Rhys_factor": {"HSE06": 15.0, "DD-r²SCAN": 13.0, "HISS": 15.0, "r²SCAN": 12.0}}], "electron_capture": {"reaction": "B_Ga–Ga_As(-1) + e⁻ → B_Ga–Ga_As(-2)", "centre": "repulsive", "energy_released_eV": {"HSE06": 0.54, "DD-r²SCAN": 0.55, "HISS": 0.77, "r²SCAN": 0.35}, "barrier_on_the_curves_eV": {"HSE06": 0.09, "DD-r²SCAN": 0.11, "HISS": 0.16, "r²SCAN": 0.03}, "Marcus's_barrier_eV": {"HSE06": 0.11, "DD-r²SCAN": 0.14, "HISS": 0.22, "r²SCAN": 0.04}, "emitted_light_eV": {"HSE06": 0.31, "DD-r²SCAN": 0.33, "HISS": 0.46, "r²SCAN": 0.16}, "its_width_at_0_K_eV": {"HSE06": 0.15, "DD-r²SCAN": 0.15, "HISS": 0.18}, "absorbed_light_that_frees_the_carrier_eV": {"HSE06": 0.76, "DD-r²SCAN": 0.75, "HISS": 1.02, "r²SCAN": 0.51}, "doubts_on_the_cross_section": "The coupling along the line is very weak, as it is where symmetry forbids it, so other vibrations, or a band just past the edge, may carry the capture.", "direct_multiphonon_cross_section_at_300_K_cm²": {"HSE06": 2.7e-20, "DD-r²SCAN": 1.5e-20, "HISS": 2.6e-21, "r²SCAN": 1.7e-19}, "its_range_among_the_hybrids_in_decades": 1.0, "in_HSE06": {"coupling_eV_per_u½Å": 0.0002, "coupling_taken_at": "B_Ga–Ga_As(-2)", "Sommerfeld_factor_at_300_K": 0.24, "coefficient_at_300_K_cm³_per_s": 1.3e-12, "cross_section_cm²": {"150 K": 2.6e-21, "450 K": 6.9e-20}, "its_activation_energy_near_300_K_eV": 0.07}}, "hole_capture": {"reaction": "B_Ga–Ga_As(-2) + h⁺ → B_Ga–Ga_As(-1)", "centre": "attractive", "energy_released_eV": {"HSE06": 0.8, "DD-r²SCAN": 0.8, "HISS": 0.95, "r²SCAN": 0.61}, "barrier_rests_on_an_extended_curve_in": "HSE06, DD-r²SCAN, HISS and r²SCAN", "barrier_on_the_curves_eV": {"HSE06": 0.49, "DD-r²SCAN": 0.57, "HISS": 0.87, "r²SCAN": 0.39}, "Marcus's_barrier_eV": {"HSE06": 0.37, "DD-r²SCAN": 0.41, "HISS": 0.41, "r²SCAN": 0.26}, "emitted_light_eV": {"HSE06": 0.59, "DD-r²SCAN": 0.6, "HISS": 0.7, "r²SCAN": 0.44}, "its_width_at_0_K_eV": {"HSE06": 0.13, "DD-r²SCAN": 0.13, "HISS": 0.14, "r²SCAN": 0.11}, "absorbed_light_that_frees_the_carrier_eV": {"HSE06": 1.04, "DD-r²SCAN": 1.02, "HISS": 1.25, "r²SCAN": 0.8}, "doubts_on_the_cross_section": "In HSE06 the capture releases over three times its relaxation energy, where one vibration gives far too little, and other routes usually take over. An attractive centre often captures much faster through its hydrogen-like states.", "direct_multiphonon_cross_section_at_300_K_cm²": {"HSE06": 2.3e-19, "DD-r²SCAN": 4.2e-20, "HISS": 3.5e-22, "r²SCAN": 6.1e-18}, "its_range_among_the_hybrids_in_decades": 2.8, "in_HSE06": {"coupling_eV_per_u½Å": 0.018, "coupling_taken_at": "B_Ga–Ga_As(-1)", "Sommerfeld_factor_at_300_K": 8.7, "coefficient_at_300_K_cm³_per_s": 3.5e-12, "cross_section_cm²": {"150 K": 3.5e-22, "450 K": 8.3e-18}, "its_activation_energy_near_300_K_eV": 0.25}}, "agreement_between_methods": {"the_level_lies": {"in the gap's upper half": "HSE06, DD-r²SCAN, HISS and r²SCAN"}, "the_lower_barrier_on_the_curves_is": {"the electron's": "HSE06, DD-r²SCAN, HISS and r²SCAN"}, "the_electron's_capture_is": {"inverted": "HSE06, DD-r²SCAN, HISS and r²SCAN"}, "the_hole's_capture_is": {"inverted": "HSE06, DD-r²SCAN, HISS and r²SCAN"}, "range_of_λ_among_the_hybrids_as_percent_of_its_mean": 28}, "atoms_in_HSE06": {"orbital_that_takes_the_carrier": "By Löwdin's projections at x = 0.5 and one k-point, which can make like atoms differ, it has 21% on Ga1 (mostly p), 14% on Ga4 (mostly p), 13% on Ga3 (mostly p), 7% on As5 (mostly p) and 7% on As4 (mostly p), and 15% on the half of the atoms that is furthest from the defect.", "bonds_and_near_distances_that_change_most_Å_from_-1_to_-2": ["Ga4–Ga1 2.541 → 2.422", "Ga3–Ga1 2.528 → 2.422", "As5–Ga6 2.468 → 2.428", "Ga4–As7 2.466 → 2.506", "As4–Ga5 2.467 → 2.428", "Ga3–As6 2.468 → 2.506"], "columns": "atom | place at x = 0, in Å from the defect's middle | move to x = 1, in Å | moments at x = 0 and 1, in μB | Bader charges likewise", "nearest_atoms": ["B1 | -0.62 0.62 0.59 | 0.01 -0.01 -0.01 | 0.00 0.00 | 0.01 0.03", "Ga1 | 0.62 -0.62 -0.59 | -0.02 0.01 -0.07 | 0.21 0.00 | 0.20 0.22", "As1 | -1.84 -0.66 1.81 | 0.00 -0.01 -0.02 | 0.01 0.00 | -0.65 -0.66", "As2 | -1.84 1.84 -0.69 | 0.01 -0.01 -0.01 | 0.00 0.00 | -0.65 -0.65", "As3 | 0.65 1.84 1.81 | 0.01 0.00 -0.01 | 0.01 0.00 | -0.65 -0.66", "Ga2 | 2.16 -2.17 0.48 | -0.03 0.03 -0.05 | 0.01 0.00 | 0.51 0.50", "Ga3 | 2.12 0.46 -2.31 | 0.02 0.03 0.14 | 0.13 0.00 | 0.56 0.50", "Ga4 | -0.46 -2.14 -2.31 | -0.03 -0.01 0.14 | 0.15 0.00 | 0.56 0.50", "As4 | 3.62 1.92 -0.92 | 0.07 0.06 -0.01 | 0.07 0.00 | -0.80 -0.82", "As5 | -1.92 -3.63 -0.91 | -0.06 -0.07 -0.01 | 0.08 0.00 | -0.80 -0.82", "As6 | 3.66 -0.86 -3.72 | -0.01 0.04 0.03 | 0.01 0.00 | -0.81 -0.82", "As7 | 0.86 -3.67 -3.72 | -0.04 0.02 0.03 | 0.01 0.00 | -0.81 -0.82", "Ga5 | 5.07 3.36 -2.30 | 0.04 0.04 0.00 | 0.02 0.00 | 0.80 0.80", "Ga6 | -3.37 -5.07 -2.30 | -0.04 -0.04 0.00 | 0.02 0.00 | 0.80 0.80"]}, "curves_in_HSE06": {"columns": "x | Q in u½Å | the cell's energy in eV above its own minimum, of B_Ga–Ga_As(-1) | of B_Ga–Ga_As(-2). Brackets mark a point that the curve leaves out, as one charge's electrons are changing their state there or before it, and a dash one that wasn't obtained.", "points": ["-3.88 | -10.93 | 2.552 | (3.779)", "-2.75 | -7.75 | 1.374 | (2.661)", "-1.75 | -4.95 | 0.587 | 1.541", "-0.84 | -2.36 | 0.138 | 0.721", "0.00 | 0.00 | 0.000 | 0.222", "0.25 | 0.71 | 0.013 | 0.126", "0.50 | 1.41 | 0.050 | 0.056", "0.75 | 2.12 | 0.112 | 0.014", "1.00 | 2.82 | 0.198 | 0.000", "1.78 | 5.04 | (0.495) | 0.143", "2.61 | 7.35 | – | 0.600", "3.46 | 9.75 | – | 1.390", "4.38 | 12.36 | – | 2.575"]}, "host_crystal": {"primitive_cell_Å": ["2.8340 -2.8341 0.0000", "-2.8340 0.0000 -2.8340", "2.8340 2.8341 0.0000"], "supercell_matrix": [[3, 6, 3], [3, 0, 3], [3, 0, -3]], "nearest_image_Å": 17, "means_over_directions_in_r²SCAN": {"optical_permittivity": 11.67, "static_permittivity": 13.6, "mean_longitudinal_optical_phonon_meV": 36}, "masses_of_one_band_and_valley_in_HSE06": {"electron": {"density_of_states": 0.061, "harmonic_mean": 0.061}, "hole": {"density_of_states": 0.58, "harmonic_mean": 0.13}}}, "notes_on_the_results": {"notes_with_values_in_HSE06_unless_they_name_another_method": ["The search for starts, in HSE06 or r²SCAN, met a state well under its own lowest B_Ga–Ga_As(-2), at this charge or another, in which the host had rearranged further or another defect had formed. That state wasn't taken as a start.", "In this host bonds that should be equal can come out slightly unequal. "]}, "run_times": ["HSE06 relaxation and search for lower electronic states in our DFT code, 3 runs (216 atoms): 24 to 30 s each on one H100.", "HSE06 in our DFT code: both charges' relaxations, the points of both curves, and the searches for lower electronic states (216 atoms): 293 s on one H100.", "HSE06 relaxation of the perfect supercell, and band edges in the primitive cell, in our DFT code (216 atoms): 13 s on one H200.", "HSE06 electron–phonon couplings with the band edges in our DFT code (216 atoms): 192 s on one H100.", "DD-r²SCAN in our DFT code: both charges' relaxations, the points of both curves, and the searches for lower electronic states (216 atoms): 314 s on one H100.", "DD-r²SCAN relaxation of the perfect supercell, and band edges in the primitive cell, in our DFT code (216 atoms): 17 s on one H100.", "HISS in our DFT code: both charges' relaxations, the points of both curves, and the searches for lower electronic states (216 atoms): 348 s on one H100.", "HISS relaxation of the perfect supercell, and band edges in the primitive cell, in our DFT code (216 atoms): 24 s on one H100.", "r²SCAN in our DFT code: both charges' relaxations, the points of both curves, and the searches for lower electronic states (216 atoms): 2,641 s on 32 vCPUs (Intel Xeon Platinum 8488C).", "r²SCAN relaxation of the perfect supercell, and band edges in the primitive cell, in our DFT code (216 atoms): 34 s on 32 vCPUs (AMD EPYC)."]}